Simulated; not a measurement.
{"formula": "ScAlO3", "space_group": "Pnma", "property": "the elastic constants, and the bulk, shear and Young's moduli", "method": {"name": "small strains, starting from the crystal as relaxed in vdW-DF3-opt2", "program": "VASP 6.6.1", "run_in": "vdW-DF3-opt2", "as_run": ["VASP strained the relaxed crystal, in vdW-DF3-opt2."], "in_general": "The cell is strained slightly along each independent direction, its atoms are relaxed, and the elastic constants are read from the stresses, in the ground state's own method and magnetic order. The moduli are Hill's means for a dense polycrystal at 0 K. They say how a perfect crystal gives at first, and nothing of when it yields or breaks. Our DFT code, VASP or ABINIT gives the forces and stresses, and our own scripts fit the constants to them. Outside our DFT code they also relax the atoms, and they correct VASP's stress for its cutoff."}, "notes": ["VASP strained the relaxed crystal, in vdW-DF3-opt2."], "structure": {"cell": {"a": 5.237, "b": 7.228, "c": 4.936}, "sites": [["Sc", "4c", 0.07, 0.25, 0.4781], ["Al", "4a", 0, 0, 0], ["O", "4c", 0.4545, 0.25, 0.6224], ["O", "8d", 0.1942, 0.5624, 0.6905]], "relaxed_in": "vdW-DF3-opt2", "starting_structure": "a measured one from the Crystallography Open Database"}, "values": {"bulk_modulus_in_GPa": 217, "shear_modulus_in_GPa": 124, "Young's_modulus_in_GPa": 313}, "notes_on_the_results": {"notes": ["Elastic constants in GPa (atoms relaxed under strains of about 1%, x along a and y in the plane of a and b): C₁₁ = 440, C₁₂ = 152, C₁₃ = 135, C₂₂ = 309, C₂₃ = 133, C₃₃ = 389, C₄₄ = 119, C₅₅ = 115, C₆₆ = 158.", "A polycrystal, by Hill's mean: bulk modulus 217 GPa, shear modulus 124 GPa, Young's modulus 313 GPa, Poisson's ratio 0.26."]}, "run_times": {"this_calculation": ["The learned potential PET-OMat, finite-difference Hessian to precondition DFT's relaxation, 7 runs (20 atoms): 11 to 14 s each on 4 vCPUs (AMD EPYC), summing to 89 s.", "VASP, vdW-DF3-opt2 relaxation in a fixed cell for the elastic constants, 7 runs (20 atoms, 96 k-points): from 95 s (2 steps) to 3.6 min (3 steps) on 32 vCPUs, summing to 19 min.", "Together these used 10 vCPU-hours."]}}